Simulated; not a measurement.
{"property": "adsorption energy", "adsorbate": "H2O", "adsorbate_name": "water", "adsorbate_formula": "H2O", "surface": "Ru(0001), with a full layer of H in fcc hollows", "series": ["Adsorption of the hydrides of C, N, O and F on Ru(0001), with a full layer of H in fcc hollows, changing the element", "Adsorption of the hydrides of group 16 on Ru(0001), with a full layer of H in fcc hollows, changing the element", "Adsorption of water and the alcohols, ROH, on Ru(0001), with a full layer of H in fcc hollows, changing the group R", "Adsorption of oxidants on Ru(0001), with a full layer of H in fcc hollows, changing the oxidant", "Adsorption of H2O on Ru(0001), changing how the surface is ended"], "definition": "The energy of the slab with one adsorbate, less those of the relaxed clean slab and the free adsorbate, so that a negative one means binding. It has no zero-point, thermal or spin–orbit term.", "method": "Plane-wave PAW DFT, with a dipole correction and Gaussian smearing of 0.2 eV, extrapolated to none. r²SCAN+rVV10 relaxed the slabs at a cutoff of 570 eV with a shifted 2×2 mesh, and their energies are single points with a shifted 3×3 mesh. rev-vdW-DF2 and vdW-DF2 each relaxed the lowest structure and its references again, with no search of its own (so a looser form may be lower in it) and with the slab scaled to its own lattice, at 510 eV (570 for vdW-DF2). The free adsorbate is in a box, at Γ with 0.01 eV of smearing. The DFT code's cutoffs are the middle of a smooth edge, and its single points have its search for lower electronic states. The slab's runs have no spin.", "slab": "The slab was cut from the bulk crystal, with 4 atomic layers. The lowest 2 are held at the bulk's places. Its cell has 64 Ru and 16 H, and one adsorbate on one side, which is 0.99 per nm².", "search": "The learned potential PET-MAD with D3 and another learned potential proposed poses from 208 starts and 24 further moves. DFT took a few steps in 10 trials, and went on to relax 4. The search was for the whole molecule, and didn't look for its reactions, whose products may lie much lower. Starts were put in contact, so a barrier may lie between the gas and a structure here.", "known_errors": "This sort of face wasn't checked against measurements. On others r²SCAN+rVV10 mostly bound small adsorbates too strongly, with mean errors of 23% for atoms, radicals and CO on bare metals, 31% for other molecules there and 41% on bare conducting compounds. Against the RPA on its own structures, on Cu, Ru, Mo and TiN, r²SCAN+rVV10 bound molecules more strongly by 0.42 eV on average (44%, in 38 cases), and atoms and radicals by 0.45 eV (12%, in 17). rev-vdW-DF2 did so by 21% and 13%. In 70 random cases, two searches that were at least as thorough as this one differed by over 0.05 eV in five (by up to 1.2 eV, or about 50%), and in a sixth only one of them found a minimum with the molecule whole. So a lower structure is missed in a few per cent or more. In 25 cases, 1.3 to 2 times the area moved the energy by 0.02 eV on average (1%), and 0.19 at most. On ten metallic faces two more held layers moved CO's and O's energies by 0.06 eV on average (2%), and by 0.13 at most.", "adsorption_energy_eV": {"r²SCAN+rVV10": -0.18, "rev-vdW-DF2": -0.13, "vdW-DF2": -0.13}, "agreement": "The 3 functionals agree on the sign. They span 0.05 eV, or 28% of r²SCAN+rVV10's value.", "in_r²SCAN+rVV10": {"geometry": {"about": "A bond here is a distance within 0.4 Å of the sum of two covalent radii, or 0.3 Å with H.", "binding": "No atom of it is within bonding distance of the surface, and it has no ordinary hydrogen bond.", "pair_that_comes_nearest_to_a_bond_ang": {"adsorbate O to surface Ru": 3.27}, "height_of_its_lowest_O_over_the_outermost_Ru_ang": 3.27, "its_most_changed_bonds_free_and_adsorbed_ang": {"O–H": [[0.96, 0.962], [0.96, 0.962]]}, "largest_move_in_the_slab_but_for_H_ang": {"Ru": 0.01}, "shortest_distance_to_its_periodic_images_ang": 9.27}, "parts_of_the_energy_eV": {"straining_the_slab": 0.01, "straining_the_adsorbate": 0.0, "joining_the_two_in_those_shapes": -0.19}, "rVV10's_term_within_the_whole_eV": -0.1, "bader_charges_e": {"net_on_the_adsorbate's_atoms": 0.01}, "dipole_of_the_free_adsorbate_debye": 1.84, "work_function_clean_and_covered_eV": [5.08, 4.99], "d_band_centre_of_the_clean_site_from_the_fermi_level_eV": {"Ru": -1.82}, "vibrations": {"about": "Harmonic and unscaled. The slab is fixed. Modes against the surface are rough, and those under 100 cm⁻¹ aren't listed.", "free_per_cm": [3914, 3808, 1639], "adsorbed_per_cm": [3876, 3773, 1629, 221, 179], "change_of_zero_point_energy_on_adsorption_eV": 0.03}, "structure": {"about": "In Å, from the slab's nearest atom, with z along the outward normal.", "cell_ang": [[10.788, 0.0, 0.0], [-5.394, 9.343, 0.0], [0.0, 0.0, 24.0]], "adsorbate": ["O 0.03 -1.54 2.25", "H -0.71 -0.93 2.28", "H 0.81 -0.98 2.23"], "nearest_atoms_of_the_slab": ["H 0.00 0.00 0.00", "H 1.39 -2.41 0.01", "H -1.39 -2.41 0.01", "H 2.69 -0.05 0.02", "H -2.69 -0.05 0.02", "Ru 0.00 -1.61 -1.01", "Ru 1.35 0.73 -1.02", "Ru -1.35 0.73 -1.02", "Ru 2.69 -1.61 -1.02", "H 0.00 -4.71 0.02"]}}, "as_the_other_functionals_relaxed_it": {"rev-vdW-DF2": {"lattice_longer_by_percent": 0.5, "distance_from_its_O_to_Ru_ang": 3.43}, "vdW-DF2": {"lattice_longer_by_percent": 3.6, "distance_from_its_O_to_Ru_ang": 3.54}}, "orbital_levels_from_the_vacuum_eV": {"about": "An empty level within 1.2 eV of the vacuum is left out.", "r²SCAN+rVV10": {"free_adsorbate": {"highest_filled": -7.59}}}, "runs_below": "They are those on the slab with its adsorbate, and any that ran out of memory. The references' had like inputs, and are left out with their warnings. The first steps were stopped after six on purpose, which the DFT code can call a failure.", "run_times": ["relaxations with a learned potential, and not DFT (83 atoms): 18 s on one shared H100.", "search for poses with the learned potential PET-MAD-S 1.6.0 and D3 (83 atoms): 1,134 s on 16 vCPUs (AMD EPYC).", "r²SCAN+rVV10 first steps from several poses in the DFT code, 3 runs (83 atoms): 405 to 843 s each on 8 vCPUs (AMD EPYC).", "r²SCAN+rVV10 relaxation, 3 runs (83 atoms): 79 to 448 s each on 8 vCPUs (AMD EPYC).", "r²SCAN+rVV10 forces at displaced structures, for vibrations, in the DFT code (83 atoms): 1,397 s on 8 vCPUs (AMD EPYC).", "r²SCAN+rVV10 single point, 3 runs (83 atoms): 389 to 526 s each on 8 vCPUs (AMD EPYC).", "rev-vdW-DF2 relaxation (83 atoms): 235 s on 8 vCPUs (AMD EPYC).", "rev-vdW-DF2 single point (83 atoms): 131 s on 8 vCPUs (AMD EPYC).", "vdW-DF2 relaxation (83 atoms): 585 s on 8 vCPUs (AMD EPYC).", "vdW-DF2 single point (83 atoms): 145 s on 8 vCPUs (AMD EPYC)."]}